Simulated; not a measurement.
{"formula": "CuNO3", "space_group": "R-3c", "property": "refractive index and optical absorption", "method": {"name": "r²SCAN by independent particles, moved to HSE06's gap, without excitons, local fields, phonons or spin–orbit coupling", "program": "dft", "known_error": "In our tests on 54 crystals with direct gaps over 1.2 eV, it missed the refractive index measured below the gap by 3% on average, while Abbe numbers were about a quarter too high, and absorption near the edge was often only half the measured."}, "notes": ["The onsets share the error of HSE06's gap. In our tests on 80 compounds of Cu or Ag, HSE06 missed the measured gap by 0.35 eV on average, and was usually too narrow.", "The remaining notes are on the crystal's structure and ground state.", "r²SCAN binds monovalent Cu in oxides too weakly against divalent Cu and the metal, by about 0.1 eV for each Cu atom in our test against measurement. So it makes Cu₂O unstable against CuO and Cu, though the real one is stable.", "r²SCAN puts Cu's and Ag's filled d levels too high, so such a compound's gap is typically 0.8 to 1.5 eV too narrow, and can close."], "caution": "Some of these results are doubtful; see the notes after them.", "values": {"refractive_index_at_long_wavelengths": 2.68, "electronic_permittivity": 7.17, "refractive_index_at_589_nm": 3.81, "refractive_index_at_589_nm_by_polarisation": {"across c": 4.28, "along c": 2.74}, "birefringence_at_long_wavelengths": 0.864, "birefringence_at_589_nm": 1.531, "abbe_number": null, "onset_of_direct_absorption_at_1_per_μm_eV": 1.66, "onset_above_band_gap_eV": 0.09, "onset_of_direct_absorption_at_10_per_μm_eV": 1.84, "direct_absorption_at_589_nm_per_μm": 29, "efficiency_of_an_ideal_solar_cell_0.5_μm_thick_by_direct_absorption_percent": 27.8}, "structure": {"cell": {"a": 4.684, "c": 15.66}, "sites": [["Cu", "6b", 0, 0, 0], ["N", "6a", 0, 0, 0.25], ["O", "18e", 0.2713, 0, 0.25]], "relaxed_in": "r²SCAN", "starting_structure": "a calculated one from the Open Quantum Materials Database"}, "ground_state": {"method": "r²SCAN", "program": "dft", "energy_above_hull_meV_per_atom": 164, "magnetic_order": "none"}, "notes_on_the_results": {"notes": ["Every transition is moved up by 1.05 eV, which makes the least direct gap 1.63 eV, as in HSE06. The band gap in HSE06 is 1.58 eV, and without phonons nothing is absorbed between the two.", "The transition across r²SCAN's least direct gap, at Γ, is forbidden or nearly so: its Kane energy 2|p|²/m is under 0.01 eV. No transition at that point up to 3.0 eV higher has a mean Kane energy of 1 eV.", "Some polarisation reaches 1 per μm at 1.66 eV, and at 1.88 eV all of them do, a spread of 0.22 eV. By axis, it is first reached at 1.66 eV across c and 1.88 eV along c.", "Up to 9 eV, the mean ε₂, smoothed by 0.1 eV, has peaks of 13 at 2.3 eV and 2.7 at 7.2 eV.", "Light of 589 nm lies above the direct gap, so the index there is the real part of a complex one, which we haven't tested and which can change fast with the wavelength. The mean index doesn't rise from 656 nm to 486, where it is 3.96 and 2.70, so it has no Abbe number.", "Sunlight (AM1.5G) offers 26.3 mA/cm² above the band gap of 1.58 eV, of which a film 500 nm thick on a mirror, with no reflection at its front, absorbs 23.7 by direct transitions. With only the radiative loss of a perfect absorber with that gap, a film's efficiency would be 27.8%. That is as uncertain as the absorption near the edge.", "The shift exceeds the gap that it corrects, so the strength of the absorption near the edge is uncertain. Local fields, which are strong in a molecule or a molecular ion, would lower the index most along its bonds, and can halve the birefringence."]}, "run_times": {"this_property": ["HSE06 single point with band energies (10 atoms, 196 k-points, bands at 3 k-points): 19 s on 16 vCPUs (AMD EPYC).", "r²SCAN single point with independent-particle optics, 2 runs (10 atoms, 432 k-points): 14 s (1 k-point for the optics, 13 empty bands) and 2.2 min (25 empty bands, k·p interpolation between the k-points) on 4 vCPUs (AMD EPYC).", "Together these used 15 vCPU-minutes."]}}